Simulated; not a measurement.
{"formula": "ZrNi4Ga3", "space_group": "R-3m", "property": "Bader charges", "method": {"name": "r²SCAN, with Bader's analysis of the density", "program": "our DFT code", "known_error": "In our tests on over 100 crystals, our DFT code's and VASP's mean charges of an element differed by 0.01 e in the median, and by about 0.3 e at most, in perchlorates, where our DFT code's match a calculation with all the electrons."}, "notes": ["Sites are numbered by element in the order of the structure's list, and are given only where an element's atoms differ by 0.05 e or more.", "A Bader charge is not an oxidation state: in a salt it's usually smaller, and in an alloy it also counts how the atoms share the space.", "Our own script averages the atoms' charges, and gives any maximum of the density on a bond between two like atoms of a non-metal or metalloid to those atoms.", "Electrons between the atoms, as in an electride, count as an atom's unless the density has a maximum there."], "structure": {"cell": {"a": 4.021, "c": 22.815}, "sites": [["Zr", "3a", 0, 0, 0], ["Ni", "6c", 0, 0, 0.1299], ["Ni", "6c", 0, 0, 0.3979], ["Ga", "3b", 0, 0, 0.5], ["Ga", "6c", 0, 0, 0.2492]], "relaxed_in": "r²SCAN", "starting_structure": "a calculated one from the Alexandria database"}, "values": {"mean_charges_e": {"Zr": 1.64, "Ni": -0.56, "Ga": 0.2}, "charges_of_unlike_sites_e": {"Ni1": -0.3, "Ni2": -0.81, "Ga1": 0.32, "Ga2": 0.13}, "mean_basin_volumes_Å3": {"Zr": 13.9, "Ni": 13.6, "Ga": 12.8}}, "ground_state": {"method": "r²SCAN", "program": "our DFT code", "energy_above_hull_meV_per_atom": 72, "magnetic_order": "none"}, "run_times": {"this_property": ["Our DFT code, r²SCAN single point with Bader charges (8 atoms, 864 k-points): 36 s on 4 vCPUs (Intel Xeon)."]}}